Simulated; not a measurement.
{"formula": "Rb2K6Hg3O", "space_group": "C2/m", "property": "electric field gradients and quadrupole couplings", "method": {"name": "r²SCAN", "program": "dft", "known_error": "These runs use's own PAW data, which differ from the ground state's."}, "notes": ["The gradients are for atoms at rest. Vzz is the tensor's principal value of largest size. A coupling is the size of eQVzz/h, for the isotope's tabulated quadrupole moment Q (Stone, IAEA, INDC(NDS)-0833, 2021). A site's number counts its element's sites in the structure's order.", "Spin–orbit coupling is left out, which can move the gradients at and beside Hg. In our tests it moved some heavy elements' by next to nothing, and Bi's in Bi₂Se₃ by over half."], "caution": "Some of these results are doubtful; see the notes after them.", "structure": {"cell": {"a": 18.512, "b": 7.78, "c": 7.705, "beta": 91.15}, "sites": [["Rb", "4i", 0.195, 0, 0.1172], ["K", "4i", 0.3995, 0, 0.733], ["K", "8j", 0.0717, 0.2666, 0.6703], ["Hg", "2a", 0, 0, 0], ["Hg", "4f", 0.25, 0.25, 0.5], ["O", "2d", 0, 0.5, 0.5]], "relaxed_in": "r²SCAN", "starting_structure": "a calculated one from the Alexandria database"}, "values": {"sites": {"Rb": {"Vzz_1e21_V_per_m2": 1.73, "asymmetry": 0.45, "isotope": "87Rb", "quadrupole_coupling_size_MHz": 5.6, "highest_NQR_line_MHz": 2.89}, "K1": {"Vzz_1e21_V_per_m2": -3.86, "asymmetry": 0.3, "isotope": "39K", "quadrupole_coupling_size_MHz": 5.63, "highest_NQR_line_MHz": 2.86}, "K2": {"Vzz_1e21_V_per_m2": -3.77, "asymmetry": 0.22, "isotope": "39K", "quadrupole_coupling_size_MHz": 5.49, "highest_NQR_line_MHz": 2.77}, "Hg1": {"Vzz_1e21_V_per_m2": 9.16, "asymmetry": 0.5, "Vzz_axis": "at 44° to its shortest bond (to K)", "isotope": "201Hg", "quadrupole_coupling_size_MHz": 85.8, "highest_NQR_line_MHz": 44.7}, "Hg2": {"Vzz_1e21_V_per_m2": -8.83, "asymmetry": 0.53, "Vzz_axis": "at 81° to its shortest bond (to K)", "isotope": "201Hg", "quadrupole_coupling_size_MHz": 82.7, "highest_NQR_line_MHz": 43.2}, "O": {"Vzz_1e21_V_per_m2": -0.14, "asymmetry": 0.64, "isotope": "17O", "quadrupole_coupling_size_MHz": 0.086, "highest_NQR_line_MHz": 0.024}}}, "ground_state": {"method": "r²SCAN", "program": "dft", "energy_above_hull_meV_per_atom": 68, "magnetic_order": "none"}, "notes_on_the_results": {"notes": ["At Hg1, a coarser mesh of k-points changes the gradient by 12%.", "At Hg2, a coarser mesh of k-points changes the gradient by 7%.", "At Rb, K1, K2 and O, a coarser mesh of k-points may change the gradient by up to a quarter, or by 0.04 × 10²¹ V/m² where it is small.", "We haven't compared a gradient at Hg1 and Hg2 with measurement, so the known error doesn't cover it."]}, "run_times": {"this_property": ["r²SCAN single point with electric field gradients (12 atoms, 384 k-points): 2.5 min on 4 vCPUs (Intel Xeon).", "r²SCAN single point with electric field gradients on a coarser k-mesh as a check (12 atoms, 160 k-points): 1.8 min on 4 vCPUs (Intel Xeon).", "Together these used 17 vCPU-minutes."]}}